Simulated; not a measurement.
{"formula": "La8AgGa2", "space_group": "C2/m", "property": "relaxed structure and formation energy", "method": {"name": "r²SCAN", "program": "dft", "known_error": "On alloys and other crystals with few anions or none in our tests, it missed measured formation enthalpies by 0.05 eV per atom and volumes by 1.5% on average. Its competing phases and elements may have used any of our builds. Put on one zero, their energies agreed within 0.13 meV per atom in nine of ten, but about one magnetic run in fifty ended in another state."}, "notes": ["The hull is built from a list of measured and predicted phases of these elements, in the same method. Most of those were relaxed by a learned potential and then loosely by DFT, which in a few left the potential's cell as it was.", "In our tests the cohesive energies of 22 transition metals missed by 0.4 eV per atom on average, and a compound carries its elements' errors in proportion.", "The states at the Fermi level are averaged over about 0.1 eV.", "A label such as La1 counts that element's sites, in the structure's order.", "The formation energy is relative to double hcp La, fcc Ag and α-Ga.", "Our list of phases has no other structure of this formula, so none was compared."], "structure": {"cell": {"a": 19.435, "b": 5.248, "c": 6.982, "beta": 103.95}, "sites": [["La", "4i", 0.0924, 0, 0.4659], ["La", "4i", 0.1623, 0, 0.971], ["La", "4i", 0.2924, 0, 0.7016], ["La", "4i", 0.4801, 0, 0.2228], ["Ag", "2a", 0, 0, 0], ["Ga", "4i", 0.3176, 0, 0.2684]], "relaxed_in": "r²SCAN", "before_relaxation": {"source": "a calculated one from the Alexandria database", "space_group": "C2/m", "cell": {"a": 18.876, "b": 5.106, "c": 7.477, "beta": 107}, "sites": [["La", "4i", 0.09, 0, 0.4618], ["La", "4i", 0.1659, 0, 0.9648], ["La", "4i", 0.2966, 0, 0.6933], ["La", "4i", 0.4797, 0, 0.2353], ["Ag", "2a", 0, 0, 0], ["Ga", "4i", 0.3176, 0, 0.2905]]}}, "values": {"formation_energy_eV_per_atom": -0.297, "energy_above_hull_meV_per_atom": 28, "cohesive_energy_eV_per_atom": 3.93, "band_gap_eV": 0.0, "states_at_fermi_level_per_eV_per_atom": 0.88, "unenhanced_sommerfeld_coefficient_mJ_per_K2_per_mol_of_atoms": 2.08, "density_g_per_cm3": 6.53, "volume_Å3_per_atom": 31.41, "magnetic_order": "none", "dimensions_of_bonding": 3, "is_polar": false, "nearest_neighbours_Å": {"La–Ag": 3.12, "La–Ga": 3.18}, "neighbours": {"La1": "1 Ag at 3.31 Å, 2 Ga at 3.44 Å and 10 La at 3.46 to 4.01 Å", "La2": "3 Ga (2 at 3.19 and 1 at 3.22 Å), 1 Ag at 3.21 Å and 7 La at 3.45 to 4.01 Å", "La3": "4 Ga (1 at 3.18, 2 at 3.42 and 1 at 3.87 Å) and 8 La at 3.45 to 3.91 Å", "La4": "2 Ag at 3.12 Å, 1 Ga at 3.25 Å and 8 La at 3.38 to 3.88 Å", "Ag": "8 La (4 at 3.12, 2 at 3.21 and 2 at 3.31 Å) [cube]", "Ga": "10 La (9 at 3.18 to 3.44 and 1 at 3.87 Å)"}, "lowest_mixture_of_other_formulas": [{"formula": "La3Ga", "space_group": "P2_1/c", "share_of_atoms": 0.727, "formation_energy_eV_per_atom": -0.38, "structure_is_from": "our own calculations"}, {"formula": "La2Ag", "space_group": "Pnma", "share_of_atoms": 0.273, "formation_energy_eV_per_atom": -0.181, "structure_is_by_analogy": true}], "energy_above_that_mixture_meV_per_atom": 28}, "notes_on_the_results": {"notes": ["DFT reaches this structure both by itself and after a learned potential has taken the relaxation's first steps. No distortion of lower symmetry was looked for, except any that an order of spins or orbitals brings, so the crystal may be unstable against one.", "No lower state came from starting with parallel or opposed spins."]}, "run_times": {"relaxation_and_ground_state": ["The learned potential PET-MAD, first guess at the structure, which DFT may not use (11 atoms): 15 s on 4 vCPUs (AMD EPYC).", "r²SCAN single point, 3 runs (11 atoms): from 31 s (120 k-points, light settings) to 87 s (36 k-points, spin-polarised) on 4 vCPUs (Intel Xeon), summing to 3.1 min.", "r²SCAN single point, 20 runs (11 atoms): from 11 s (280 k-points) to 56 s (120 k-points, spin-polarised, light settings) on 16 vCPUs, summing to 10 min.", "r²SCAN relaxation, 5 runs (11 atoms): from 8 s (48 k-points, 2 steps) to 58 s (48 k-points, spin-polarised, 9 steps) on 16 vCPUs, summing to 2.4 min.", "r²SCAN single point with band energies (11 atoms, 128 k-points, bands at 225 k-points): 43 s on 16 vCPUs (Intel Xeon).", "Together these used 3.8 vCPU-hours."]}}